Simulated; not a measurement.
{"formula": "Ti2Pt2SnSi", "space_group": "Pm", "property": "point defect", "of": {"defect": "C on Si's site", "site": ["Si", "1a", 0.2455, 0, 0.243]}, "method": {"name": "HSE06 supercell at one k-point, with the atoms held where r²SCAN left them after a search in PBEsol, and corrected for its size", "program": "VASP 6.6.1, with our DFT code for the band gap and the permittivities, and pydefect 0.10.1 for the correction"}, "notes": ["An electron that might trap itself beside it wasn't sought. Only the nearest neighbours are listed, so longer bonds may be left out.", "The remaining notes are on the crystal's structure and ground state.", "In an intermetallic compound, boride, carbide or silicide of a transition metal, the gap in r²SCAN can be too wide as well as too narrow.", "With spin–orbit coupling a gap in r²SCAN is usually too narrow, so it needn't be nearer the real one than the gap without."], "caution": "Some of these results are doubtful; see the notes after them.", "values": {"host_band_gap_eV": 1.43, "stable_charges": [0, -2, -3], "further_charges_may_be_stable": true, "transition_levels": [{"charges": "0/-2", "above_valence_band_eV": 0.86, "below_conduction_band_eV": 0.58}, {"charges": "-2/-3", "above_valence_band_eV": 1.09, "below_conduction_band_eV": 0.34}]}, "structure": {"cell": {"a": 10.441, "b": 4.257, "c": 10.469, "beta": 109.44}, "sites": [["Ti", "1a", 0, 0, 0], ["Ti", "1a", 0.2426, 0, 0.7536], ["Ti", "1a", 0.4903, 0, 0.4848], ["Ti", "1a", 0.751, 0, 0.2467], ["Ti", "1b", 0.1201, 0.5, 0.3632], ["Ti", "1b", 0.3687, 0.5, 0.1199], ["Ti", "1b", 0.627, 0.5, 0.8765], ["Ti", "1b", 0.8658, 0.5, 0.6202], ["Pt", "1a", 0.239, 0, 0.9987], ["Pt", "1a", 0.4962, 0, 0.7466], ["Pt", "1a", 0.7326, 0, 0.4838], ["Pt", "1a", 0.9999, 0, 0.2391], ["Pt", "1b", 0.1178, 0.5, 0.6361], ["Pt", "1b", 0.3673, 0.5, 0.357], ["Pt", "1b", 0.635, 0.5, 0.1321], ["Pt", "1b", 0.882, 0.5, 0.8826], ["Sn", "1a", 0.4977, 0, -0.0001], ["Sn", "1a", 0.7478, 0, 0.7452], ["Sn", "1a", 0.9951, 0, 0.4955], ["Sn", "1b", 0.3669, 0.5, 0.6165], ["Si", "1a", 0.2455, 0, 0.243], ["Si", "1b", 0.1203, 0.5, 0.8757], ["Si", "1b", 0.619, 0.5, 0.3671], ["Si", "1b", 0.875, 0.5, 0.1223]], "relaxed_in": "r²SCAN", "starting_structure": "a calculated one from the Open Quantum Materials Database"}, "ground_state": {"method": "r²SCAN", "program": "our DFT code", "energy_above_hull_meV_per_atom": 27, "magnetic_order": "none"}, "notes_on_the_results": {"notes": ["Charges from +2 to −4 were calculated, in a supercell of 72 atoms whose images lie 10.4 Å apart. There, at one mean-value k-point, away from Γ, VASP relaxed 31 defect structures with PBEsol, and then, with r²SCAN, the best at each charge that the defect held. A relaxation stops, often at its first step in the second functional, once it is predicted to gain under 4 meV more in the first or 8 meV in the second, and that gain is counted. One that runs out of steps may have up to 50 meV left. The size correction (after Kumagai and Oba) uses a static permittivity of 23. Of three sites it is on the one that is lowest at a charge of 0, by 0.05 and 0.12 eV in PBEsol. Its other charges were started only there, and on another site its levels may differ. Of the four sites that Si has, only three were calculated.", "VASP then ran HSE06 on seven of the defect's structures and on the perfect cell, with the atoms held. Those are the states that were stable in r²SCAN or might become so, and the hybrid hasn't tested any other charge. The valence-band top is the perfect cell's highest level, moved by r²SCAN's step from its k-point to the true top, and the gap of 1.4 eV is HSE06's by our DFT code. These values leave out spin–orbit coupling, which narrows the ground state's gap by 0.12 eV.", "A charge of −4 isn't counted, since its last carriers may belong to the host, and stay near the defect only in so small a cell. But it may be a real state of the defect.", "As the Fermi level rises through the gap, the defect's charge seems to go from 0 to −2, then −3, then −4. (0/−2) lies 0.86 eV above the valence-band top and 0.58 eV below the conduction-band bottom. It takes more than one electron at once (negative U), and there the charge −1 lies 0.10 eV higher. (−2/−3) lies 1.09 eV above the valence-band top and 0.34 eV below the conduction-band bottom. (−3/−4) isn't settled, and came out 1.17 eV above the valence-band top and 0.26 eV below the conduction-band bottom. No positive state was found to be stable in the gap (though the crossing (+1/0) lies only 0.12 eV inside the valence band).", "Counting from the valence-band top, the study from r²SCAN's energies, in the same gap, has (0/−2) at 0.96 eV; (−2/−3) at 1.13 eV.", "At a charge of 0, it has 4 Pt at 2.46 to 2.56 Å and 6 Ti at 2.88 to 2.96 Å, where Si had 4 Pt at 2.54 to 2.56 Å and 6 Ti at 2.94 to 2.99 Å. At a charge of −2, it has 3 Ti at 2.01 to 2.42 Å and 3 Pt at 2.24 to 2.68 Å, where Si had 4 Pt at 2.54 to 2.56 Å and 6 Ti at 2.94 to 2.99 Å (of which 3 Ti are now 3.66 to 3.83 Å away and 1 Pt is now 3.85 Å away), and lies 1.2 Å off the site. At a charge of −3, with one unpaired electron and 74% of the atoms' spin on four Ti, it has 3 Ti at 2.03 to 2.20 Å and 2 Pt at 2.24 to 2.44 Å, where Si had 4 Pt at 2.54 to 2.56 Å and 6 Ti at 2.94 to 2.99 Å (of which 3 Ti are now 3.66 to 3.95 Å away and 2 Pt are now 3.08 to 3.88 Å away), and lies 1.2 Å off the site, and one Ti atom has moved 0.7 Å towards the defect's site. At a charge of −4, it has 3 Ti at 2.03 to 2.20 Å and 2 Pt at 2.23 to 2.41 Å, where Si had 4 Pt at 2.54 to 2.56 Å and 6 Ti at 2.94 to 2.99 Å (of which 3 Ti are now 3.66 to 4.01 Å away and 2 Pt are now 3.20 to 3.91 Å away), and lies 1.3 Å off the site, and one Ti atom has moved 0.8 Å towards the defect's site.", "That near the conduction-band bottom, and at so high a charge, (−3/−4) may not lie in the gap at all, given the error of the correction for the cell's size.", "The remaining notes are on the crystal's structure and ground state.", "The ground state's band edges weren't searched for again with spin–orbit coupling, so its gap with that may be too wide."], "on_the_method": {"known_error": "This sort of defect wasn't checked systematically, but donors' levels deeper than 0.1 eV were 0.3 eV from measured ones on average, and anion vacancies' 0.5 eV."}}, "run_times": {"this_property": ["Our DFT code, r²SCAN single point (24 atoms, 24 k-points): 27 s on 4 vCPUs (AMD EPYC).", "Our DFT code, HSE06 single point with band energies (24 atoms, 48 k-points, bands at 1 k-point): 5.6 min on 32 vCPUs (Intel Xeon).", "Our DFT code, r²SCAN single point with band energies (24 atoms, 48 k-points, bands at 4 k-points): 14 s on 16 vCPUs (AMD EPYC).", "Our DFT code, r²SCAN DFPT Γ-point phonons, permittivity and Born charges with their ground state (24 atoms, 60 k-points, further k-points of its own for the field's response): 6.5 min on 16 vCPUs (AMD EPYC).", "pydefect, finite-size charge corrections, 39 runs: 2 to 3 s each on 4 vCPUs (AMD EPYC), summing to 80 s.", "Its runs, timed or not, include those on the perfect crystal, and the semilocal search for the defect's structures."]}}